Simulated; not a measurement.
{"formula": "YMg2Al", "space_group": "P4/mmm", "property": "electric field gradients and quadrupole couplings", "method": {"name": "r²SCAN", "program": "dft", "known_error": "In our tests on 74 crystals, 83 quadrupole couplings of various elements lay typically 10% from the measured ones, and within 25% four times in five, though small ones can be far off."}, "notes": ["The gradients are for atoms at rest. Vzz is the tensor's principal value of largest size. A coupling is the size of eQVzz/h, for the isotope's tabulated quadrupole moment Q (Stone, IAEA, INDC(NDS)-0833, 2021)."], "caution": "Some of these results are doubtful; see the notes after them.", "values": {"sites": {"Y": {"Vzz_1e21_V_per_m2": 3.6, "asymmetry": 0.0}, "Mg": {"Vzz_1e21_V_per_m2": 0.9, "asymmetry": 0.07, "isotope": "25Mg", "quadrupole_coupling_size_MHz": 4.32, "highest_NQR_line_MHz": 1.29}, "Al": {"Vzz_1e21_V_per_m2": 1.96, "asymmetry": 0.0, "Vzz_axis": "along c", "isotope": "27Al", "quadrupole_coupling_size_MHz": 6.96, "highest_NQR_line_MHz": 2.09}}}, "structure": {"cell": {"a": 4.399, "c": 4.737}, "sites": [["Y", "1a", 0, 0, 0], ["Mg", "2e", 0, 0.5, 0.5], ["Al", "1c", 0.5, 0.5, 0]], "relaxed_in": "r²SCAN", "starting_structure": "a calculated one from the Alexandria database"}, "ground_state": {"method": "r²SCAN", "program": "dft", "energy_above_hull_meV_per_atom": 49, "magnetic_order": "none"}, "notes_on_the_results": {"notes": ["By Löwdin's projections, Al's p orbital along the axis of Vzz holds 0.99 electrons, and the two across it 1.00 each on average. These counts move charge from anions to cations, so they compare only between sites with like neighbours, and to about 0.03 electron. In our tests an imbalance of under 0.2 electron followed the gradient poorly.", "At Y and Mg, a coarser mesh of k-points may change the gradient by up to a quarter, or by 0.04 × 10²¹ V/m² where it is small."]}, "run_times": {"this_property": ["r²SCAN single point with electric field gradients (4 atoms, 10,816 k-points): 14 s on 16 vCPUs (AMD EPYC).", "r²SCAN single point with electric field gradients (4 atoms, 4,056 k-points): 21 s on 4 vCPUs (AMD EPYC).", "r²SCAN single point (4 atoms, 2,268 k-points): 15 s on 4 vCPUs (AMD EPYC).", "Together these used 6.1 vCPU-minutes."]}}